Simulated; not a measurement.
{"formula": "CuInS2", "space_group": "P-4m2", "property": "phonon-limited carrier mobility", "of": {"carriers": "electrons"}, "method": {"name": "An attempt at the Boltzmann equation with all phonons and electron–phonon matrix elements in PBEsol at the structure given", "program": "ABINIT 10.8.3"}, "notes": ["The remaining notes are on the crystal's structure and ground state.", "r²SCAN puts Cu's and Ag's filled d levels too high, so such a compound's gap is typically 0.6 to 1.1 eV too narrow, and can close."], "caution": "Some of these results are doubtful; see the notes after them.", "structure": {"cell": {"a": 3.932, "c": 5.489}, "sites": [["Cu", "1a", 0, 0, 0], ["In", "1c", 0.5, 0.5, 0.5], ["S", "2g", 0, 0.5, 0.222]], "relaxed_in": "r²SCAN", "starting_structure": "a calculated one from the Open Quantum Materials Database"}, "values": {"drift_mobility_300K_cm2_per_V_s": null}, "ground_state": {"method": "r²SCAN", "program": "our DFT code", "energy_above_hull_meV_per_atom": 0, "magnetic_order": "none"}, "notes_on_the_results": {"notes": ["No value is given, since we calculate the scattering in PBEsol, in which this crystal's valence and conduction bands overlap or lie under 0.1 eV apart, or else meet once spin–orbit coupling is added."], "on_the_method": {"known_error": "It leaves out defects, dopants, polarons and two-phonon scattering, and our tests, in which ten mobilities came out 0.7 to 3.2 times those measured, had no run that failed a check, as this one did."}}, "run_times": {"this_property": ["ABINIT, PBEsol search for band valleys with its ground state (4 atoms): 91 s on 32 vCPUs (AMD EPYC)."]}}